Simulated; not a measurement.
{"material": "amorphous SiO₂/largely crystalline HfO₂ with an oxide layer of 75% Sc and 25% Zr", "family": "dipole layers between amorphous silica and largely crystalline hafnia", "design": {"dopant": "Sc", "codopant": "Zr", "share": 25}, "added_cations_1e14_per_cm2": {"Sc": 5.44, "Zr": 1.81}, "method": "Learned potentials made this structure. NEP89 quenched the two films, and PET-MAD relaxed them, and then, with every mass set to 25 u, melted the middle of the stack at 5000 K, held it at 3200 K for 4.5 ps, cooled it to 1400 K in 9 ps and then to 100 K, and relaxed it. r²SCAN at 500 eV (PAW, Γ point, dipole correction) then relaxed it for up to 12 steps, towards 0.12 eV/Å. Atoms tagged 0 stayed where the potentials put them, and those tagged 2 moved as one body. The undoped stacks' and crystalline oxides' values were calculated beforehand in the DFT code, with the same PAW files. A threshold shift is the vacuum step of a blank, which is the same stack with a layer of HfO₂, less this stack's.", "check_against_measurements": "This method missed its check: for six elements, differences between mean shifts were 0.32 V off, where 0.25 was allowed and predicting no change gives 0.44. That supports a large change's direction, and not its size. The other quantities are unchecked. Measured with Sc alone, in other stacks: −0.05 V for a whole film of its oxide, with fixed charge taken out (Adachi et al., ECS Transactions 11(4), 157, 2007). No measured shift was compared for Zr.", "limits": "There is no silicon channel, gate metal or fixed charge, and the layer was put at the interface by hand. The potentials have no explicit long-range electrostatics. PET-MAD's energies favour large dipoles more than r²SCAN's do, so it probably exaggerates differences between layers. The slab's free faces can set its gap. The melt's height is fixed by an assumed volume for each oxide, which the added thickness mostly repeats.", "note": "This is one small glass. Its step scatters from glass to glass by 0.6 to 1.2 V, depending on the layer, so only the mean of many is a prediction. A state's shares are as the DFT code divides it among the atoms, and another division would give other shares.", "zero_of_the_shifts": "The blank only adds HfO₂ to HfO₂, which should shift nothing, yet its vacuum step lies 0.26 ± 0.05 V from that of the stack with no layer, for an unknown cause. So the zero of these shifts is unsure by about that much, and those from the blank were mostly more negative than the measured ones. This layer's mean shift is negative from the blank and positive from the stack with no layer, so the calculation doesn't show which way it moves a threshold.", "threshold_shift_of_all_cells_V": {"mean": -0.124, "standard_error": 0.065, "cells": 127, "mean_from_the_stack_with_no_layer": 0.14}, "r2SCAN": {"vacuum_step_hafnia_less_silica_eV": -0.649, "slab_gap_eV": 4.441, "highest_filled_state_shares": {"O": 0.95, "Si": 0.0, "Hf": 0.03, "Sc": 0.01, "Zr": 0.0}, "lowest_empty_state_shares": {"O": 0.38, "Si": 0.0, "Hf": 0.61, "Sc": 0.0, "Zr": 0.0}, "threshold_shift_V": -0.72, "largest_force_left_eV_per_angstrom": 0.08, "dopants": {"Sc": {"effective_coordination_number": 4.79, "oxygen_bond_angstrom": 2.061, "share_of_its_oxygens_on_Si": 0.32, "share_of_its_oxygens_on_Hf": 0.76}, "Zr": {"effective_coordination_number": 5.13, "oxygen_bond_angstrom": 2.075, "share_of_its_oxygens_on_Si": 0.55, "share_of_its_oxygens_on_Hf": 0.45}}, "Si_O_Si_bridges": 40, "oxygens_on_one_Si": 16, "O_O_bonds": 0}, "structure_from_the_learned_potentials": {"cell_angstrom": [10.5, 10.5, 29.0], "elements": "O O Si O O O O Si Si O O Si O O O Si O O Si Si Si O O Si O O O Si O O Si Si O O O O O Si Si O O O Si Si O O Si O O Si O O O O O O O O O Si O Si Si O O O O Si Si O O Si Hf O O O Hf Hf O O O Hf O Hf O Hf Hf O O Hf Hf O O O O Hf O O O O Hf Hf O Hf Hf O O O O O O O O O Hf Hf Hf Hf O O O O O Hf O O Hf O O O O Hf O O O Hf Hf O O O Hf O O O O Sc O O O Sc O O O O Sc O O Sc Zr Sc O O Sc Zr O", "tags": "100010111010110001101101111100110011101101010001000101011110010100001000112212121111212222222122211212122112112211121222122111111112122211221221111111111111111111111", "positions_angstrom": [[0.333, 3.446, 11.037], [0.514, 7.755, 8.127], [7.578, 5.099, 6.166], [5.448, 2.96, 7.52], [8.033, 8.895, 12.961], [6.96, 9.418, 5.948], [10.206, 8.162, 14.347], [1.19, 2.183, 11.679], [2.806, 0.446, 9.678], [1.35, 4.02, 5.581], [3.754, 10.367, 10.865], [0.034, 3.964, 6.566], [2.493, 2.612, 12.58], [1.627, 9.942, 14.628], [3.249, 5.728, 5.812], [6.077, 6.374, 8.419], [7.47, 6.648, 5.592], [9.985, 5.849, 9.965], [7.515, 10.197, 12.194], [3.808, 7.034, 6.576], [5.956, 2.91, 10.737], [6.276, 4.227, 11.69], [5.039, 7.69, 5.747], [9.488, 0.667, 16.824], [1.095, 5.773, 12.057], [7.922, 10.327, 10.632], [7.252, 2.277, 9.967], [5.496, 5.749, 11.42], [6.71, 7.757, 7.852], [0.316, 5.029, 7.757], [7.856, 0.831, 9.374], [4.642, 0.429, 12.094], [4.504, 6.445, 7.95], [2.979, 3.756, 7.653], [0.435, 1.346, 12.834], [3.792, 0.257, 13.466], [9.134, 5.08, 12.4], [4.164, 3.02, 8.477], [10.321, 4.958, 11.306], [1.58, 1.259, 10.358], [4.05, 3.232, 5.329], [1.98, 6.253, 9.642], [5.555, 2.891, 5.913], [0.963, 8.549, 15.239], [9.461, 0.794, 8.76], [3.743, 1.508, 8.885], [9.966, 0.881, 7.23], [2.552, 7.923, 11.823], [0.534, 10.145, 6.918], [2.902, 4.169, 6.061], [2.411, 9.718, 8.657], [6.094, 6.279, 10.02], [6.595, 4.036, 5.401], [5.294, 1.856, 11.739], [0.008, 2.388, 6.953], [5.89, 9.905, 12.301], [6.224, 6.418, 12.69], [3.879, 5.729, 11.454], [2.231, 7.531, 14.864], [0.559, 6.25, 8.768], [9.084, 4.483, 6.0], [7.885, 1.513, 14.53], [1.488, 8.949, 7.571], [4.814, 3.636, 9.824], [8.576, 0.774, 6.42], [6.12, 1.372, 5.738], [6.996, 5.216, 7.701], [7.029, 0.372, 6.674], [2.406, 6.452, 11.226], [2.605, 8.134, 6.685], [6.599, 0.377, 8.299], [6.583, 7.89, 6.228], [9.58, 0.372, 19.595], [4.766, 7.908, 14.408], [6.548, 5.56, 23.663], [1.628, 0.312, 21.857], [4.555, 3.932, 19.534], [2.74, 9.058, 22.139], [5.704, 0.248, 17.846], [9.405, 3.81, 21.659], [5.687, 4.416, 14.803], [3.902, 7.336, 16.224], [5.524, 7.13, 17.642], [9.494, 3.615, 19.356], [4.105, 2.062, 23.627], [1.917, 9.294, 18.172], [0.153, 0.308, 23.244], [4.158, 0.312, 21.663], [9.354, 2.061, 23.619], [2.742, 2.061, 22.148], [7.989, 5.559, 22.135], [9.352, 5.564, 23.615], [6.549, 9.054, 23.664], [4.935, 2.067, 19.945], [1.296, 2.06, 23.671], [5.404, 0.306, 23.248], [4.156, 3.808, 21.664], [7.973, 6.284, 14.615], [8.32, 2.05, 20.01], [6.875, 3.807, 21.856], [4.331, 7.292, 19.562], [5.403, 7.306, 23.242], [2.819, 0.633, 18.562], [5.403, 3.808, 23.249], [7.991, 2.058, 22.141], [8.324, 5.46, 19.988], [3.099, 5.511, 19.971], [1.626, 3.81, 21.858], [5.668, 5.692, 19.867], [3.085, 9.029, 20.0], [9.403, 7.308, 21.652], [6.876, 0.308, 21.854], [0.52, 3.92, 17.875], [8.34, 3.128, 14.617], [9.821, 3.737, 16.17], [0.151, 3.809, 23.247], [7.016, 5.637, 18.33], [2.739, 5.561, 22.142], [1.295, 5.562, 23.665], [9.407, 0.313, 21.656], [6.677, 8.978, 15.943], [4.154, 7.307, 21.657], [6.548, 2.056, 23.668], [4.526, 0.206, 19.521], [5.615, 8.892, 19.596], [8.515, 4.473, 17.641], [6.916, 9.012, 17.991], [3.088, 3.519, 18.226], [0.31, 9.127, 19.503], [0.099, 5.27, 15.311], [8.162, 7.347, 18.088], [0.15, 7.309, 23.239], [8.244, 9.18, 20.039], [1.622, 7.31, 21.847], [4.106, 9.057, 23.614], [7.989, 9.058, 22.133], [7.183, 4.705, 13.685], [2.846, 7.344, 18.107], [6.873, 7.308, 21.846], [1.297, 9.056, 23.664], [9.583, 7.431, 19.566], [9.355, 9.06, 23.609], [4.104, 5.562, 23.619], [0.396, 2.003, 19.607], [0.496, 0.353, 17.404], [3.112, 8.748, 13.5], [3.31, 5.421, 16.41], [3.583, 1.916, 15.769], [8.597, 10.208, 17.792], [1.6, 2.137, 17.818], [6.432, 1.298, 15.139], [9.192, 2.12, 17.448], [5.697, 4.114, 17.811], [9.065, 0.628, 15.276], [10.071, 6.323, 13.854], [7.894, 1.083, 12.952], [0.714, 8.398, 16.804], [4.426, 3.774, 16.253], [1.957, 1.482, 14.263], [4.908, 0.353, 16.013], [3.553, 9.317, 16.656], [0.401, 6.081, 19.225], [1.976, 5.386, 18.189], [6.837, 7.949, 14.239], [0.865, 2.434, 15.695]]}, "structure_after_r2SCAN": {"cell_angstrom": [10.5, 10.5, 29.0], "elements": "O O Si O O O O Si Si O O Si O O O Si O O Si Si Si O O Si O O O Si O O Si Si O O O O O Si Si O O O Si Si O O Si O O Si O O O O O O O O O Si O Si Si O O O O Si Si O O Si Hf O O O Hf Hf O O O Hf O Hf O Hf Hf O O Hf Hf O O O O Hf O O O O Hf Hf O Hf Hf O O O O O O O O O Hf Hf Hf Hf O O O O O Hf O O Hf O O O O Hf O O O Hf Hf O O O Hf O O O O Sc O O O Sc O O O O Sc O O Sc Zr Sc O O Sc Zr O", "tags": "100010111010110001101101111100110011101101010001000101011110010100001000112212121111212222222122211212122112112211121222122111111112122211221221111111111111111111111", "positions_angstrom": [[0.35, 3.424, 10.918], [0.514, 7.755, 8.127], [7.578, 5.099, 6.166], [5.448, 2.96, 7.52], [8.096, 8.797, 12.794], [6.96, 9.418, 5.948], [10.227, 8.148, 14.216], [1.182, 2.154, 11.578], [2.807, 0.437, 9.662], [1.35, 4.02, 5.581], [3.732, 10.353, 10.864], [0.034, 3.964, 6.566], [2.529, 2.544, 12.425], [1.671, 9.885, 14.447], [3.249, 5.728, 5.812], [6.077, 6.374, 8.419], [7.47, 6.648, 5.592], [9.982, 5.869, 9.949], [7.561, 10.11, 12.075], [3.808, 7.034, 6.576], [5.991, 2.878, 10.693], [6.323, 4.188, 11.633], [5.039, 7.69, 5.747], [9.605, 0.605, 16.599], [1.129, 5.713, 11.989], [7.927, 10.221, 10.512], [7.297, 2.257, 9.94], [5.51, 5.686, 11.385], [6.71, 7.757, 7.852], [0.316, 5.029, 7.757], [7.87, 0.81, 9.344], [4.698, 0.393, 12.044], [4.504, 6.445, 7.95], [2.979, 3.756, 7.653], [0.433, 1.34, 12.742], [3.9, 0.221, 13.441], [9.161, 5.019, 12.328], [4.164, 3.02, 8.477], [10.346, 4.922, 11.24], [1.534, 1.216, 10.266], [4.05, 3.232, 5.329], [2.0, 6.19, 9.583], [5.555, 2.891, 5.913], [1.011, 8.502, 15.08], [9.461, 0.794, 8.76], [3.743, 1.508, 8.885], [9.966, 0.881, 7.23], [2.601, 7.864, 11.697], [0.534, 10.145, 6.918], [2.902, 4.169, 6.061], [2.411, 9.718, 8.657], [6.108, 6.263, 10.008], [6.595, 4.036, 5.401], [5.331, 1.817, 11.679], [0.008, 2.388, 6.953], [5.933, 9.846, 12.196], [6.252, 6.369, 12.625], [3.895, 5.635, 11.411], [2.266, 7.477, 14.675], [0.559, 6.25, 8.768], [9.084, 4.483, 6.0], [7.953, 1.457, 14.348], [1.488, 8.949, 7.571], [4.842, 3.627, 9.807], [8.576, 0.774, 6.42], [6.12, 1.372, 5.738], [6.996, 5.216, 7.701], [7.029, 0.372, 6.674], [2.439, 6.38, 11.161], [2.605, 8.134, 6.685], [6.599, 0.377, 8.299], [6.583, 7.89, 6.228], [9.683, 0.331, 19.374], [4.815, 7.881, 14.26], [6.671, 5.507, 23.433], [1.752, 0.259, 21.627], [4.673, 3.883, 19.317], [2.863, 9.006, 21.909], [5.791, 0.184, 17.613], [9.528, 3.757, 21.429], [5.733, 4.333, 14.653], [3.956, 7.262, 16.048], [5.608, 7.076, 17.396], [9.595, 3.564, 19.146], [4.228, 2.009, 23.398], [2.018, 9.246, 17.981], [0.276, 0.255, 23.015], [4.282, 0.26, 21.433], [9.477, 2.008, 23.389], [2.866, 2.009, 21.918], [8.113, 5.506, 21.906], [9.476, 5.511, 23.385], [6.672, 9.002, 23.434], [5.054, 2.015, 19.706], [1.42, 2.007, 23.442], [5.527, 0.253, 23.018], [4.279, 3.756, 21.434], [8.017, 6.237, 14.522], [8.429, 2.002, 19.784], [6.998, 3.754, 21.627], [4.446, 7.237, 19.344], [5.526, 7.254, 23.012], [2.92, 0.586, 18.37], [5.526, 3.755, 23.019], [8.114, 2.006, 21.911], [8.429, 5.408, 19.758], [3.214, 5.459, 19.746], [1.749, 3.757, 21.628], [5.786, 5.65, 19.648], [3.202, 8.973, 19.774], [9.526, 7.255, 21.422], [6.999, 0.255, 21.624], [0.619, 3.863, 17.674], [8.413, 3.065, 14.448], [9.913, 3.69, 15.984], [0.274, 3.756, 23.017], [7.119, 5.59, 18.106], [2.863, 5.508, 21.912], [1.418, 5.509, 23.436], [9.53, 0.26, 21.427], [6.764, 8.96, 15.745], [4.277, 7.254, 21.428], [6.671, 2.003, 23.438], [4.638, 0.158, 19.298], [5.727, 8.833, 19.376], [8.604, 4.404, 17.43], [7.029, 8.975, 17.788], [3.192, 3.465, 18.024], [0.409, 9.088, 19.293], [0.185, 5.235, 15.149], [8.255, 7.295, 17.857], [0.274, 7.256, 23.009], [8.345, 9.133, 19.8], [1.745, 7.257, 21.617], [4.229, 9.004, 23.384], [8.113, 9.005, 21.904], [7.255, 4.646, 13.595], [2.931, 7.287, 17.904], [6.997, 7.256, 21.616], [1.42, 9.003, 23.434], [9.686, 7.388, 19.334], [9.478, 9.007, 23.379], [4.227, 5.509, 23.389], [0.508, 1.939, 19.379], [0.622, 0.29, 17.143], [3.174, 8.706, 13.365], [3.356, 5.358, 16.207], [3.609, 1.845, 15.635], [8.717, 10.144, 17.561], [1.713, 2.08, 17.6], [6.492, 1.25, 14.932], [9.312, 2.05, 17.24], [5.788, 4.077, 17.593], [9.138, 0.572, 15.066], [10.093, 6.311, 13.744], [7.953, 1.016, 12.773], [0.791, 8.312, 16.642], [4.463, 3.701, 16.089], [2.019, 1.424, 14.12], [4.962, 0.276, 15.791], [3.61, 9.26, 16.444], [0.5, 6.031, 19.025], [2.064, 5.328, 17.988], [6.887, 7.894, 14.091], [0.946, 2.402, 15.506]]}, "run_times": ["melt and quench of 2 cells with the learned potential PET-MAD, 64 runs (165 atoms): 1,986 to 4,777 s each on 4 vCPUs (AMD EPYC, Intel Xeon).", "r²SCAN relaxation, 128 runs (165 atoms): 116 to 967 s each on 16 vCPUs (AMD EPYC, Intel Xeon).", "HSE06 single point, 4 runs (165 atoms): 430 to 681 s each on 16 vCPUs (AMD EPYC)."]}